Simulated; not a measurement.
{"formula": "TiV2Se4S2", "space_group": "P3m1", "property": "electric field gradients and quadrupole couplings", "method": {"name": "r²SCAN+rVV10", "program": "dft", "known_error": "In our tests on 74 crystals, none a known magnet or with a U, 83 quadrupole couplings lay typically 10% from the measured ones, but small ones can be far off, and in four salts with nearly degenerate d orbitals Fe's Mössbauer splittings were mostly 1.6 to 3 times too large."}, "notes": ["The gradients are for atoms at rest. Vzz is the tensor's principal value of largest size. A coupling is the size of eQVzz/h, for the isotope's tabulated quadrupole moment Q (Stone, IAEA, INDC(NDS)-0833, 2021). A site's number counts its element's sites in the structure's order.", "The gradients are those of the magnetic state, whose order, uneven filling of the orbitals or slight distortion can give a site a gradient or an asymmetry that the structure's symmetry forbids. Where it makes a site's atoms differ, the largest is given. An NQR line leaves out the hyperfine field of that order, which would split it.", "The remaining notes are on the crystal's structure and ground state.", "r²SCAN+rVV10 can give a metal moments that are too large, or that the real one lacks, and can choose the wrong order."], "caution": "The crystal's structure or ground state is in some doubt; see the notes after the results.", "values": {"sites": {"Ti": {"Vzz_1e21_V_per_m2": -5.34, "asymmetry": 0.0, "isotope": "49Ti", "quadrupole_coupling_size_MHz": 31.9, "highest_NQR_line_MHz": 6.83}, "V1": {"Vzz_1e21_V_per_m2": -5.39, "asymmetry": 0.0, "Vzz_axis": "along c", "isotope": "51V", "quadrupole_coupling_size_MHz": 6.78, "highest_NQR_line_MHz": 1.45}, "V2": {"Vzz_1e21_V_per_m2": -5.4, "asymmetry": 0.0, "Vzz_axis": "along c", "isotope": "51V", "quadrupole_coupling_size_MHz": 6.79, "highest_NQR_line_MHz": 1.46}, "Se1": {"Vzz_1e21_V_per_m2": -9.52, "asymmetry": 0.0}, "Se2": {"Vzz_1e21_V_per_m2": -10.1, "asymmetry": 0.0}, "Se3": {"Vzz_1e21_V_per_m2": -10.2, "asymmetry": 0.0}, "Se4": {"Vzz_1e21_V_per_m2": -9.59, "asymmetry": 0.0}, "S1": {"Vzz_1e21_V_per_m2": -3.88, "asymmetry": 0.0, "isotope": "33S", "quadrupole_coupling_size_MHz": 6.52, "highest_NQR_line_MHz": 3.26}, "S2": {"Vzz_1e21_V_per_m2": -3.97, "asymmetry": 0.0, "isotope": "33S", "quadrupole_coupling_size_MHz": 6.67, "highest_NQR_line_MHz": 3.33}}}, "structure": {"cell": {"a": 3.333, "c": 19.4}, "sites": [["Ti", "1a", 0, 0, 0], ["V", "1a", 0, 0, 0.3478], ["V", "1b", "1/3", "2/3", 0.6776], ["Se", "1a", 0, 0, 0.5962], ["Se", "1a", 0, 0, 0.7592], ["Se", "1b", "1/3", "2/3", 0.2663], ["Se", "1b", "1/3", "2/3", 0.4293], ["S", "1b", "1/3", "2/3", 0.077], ["S", "1b", "1/3", "2/3", 0.9226]], "relaxed_in": "r²SCAN+rVV10", "starting_structure": "a calculated one from the Alexandria database"}, "ground_state": {"method": "r²SCAN+rVV10", "program": "dft", "energy_above_hull_meV_per_atom": 84, "magnetic_order": "ferromagnetic", "kind_of_order_is_decided_in_this_method": false}, "notes_on_the_results": {"notes": ["By Löwdin's projections, V1's d orbitals hold 3.82 electrons, and dxy + dx²−y² − (dxz + dyz)/2 − dz² is −0.12, with z along the axis of Vzz; V2's d orbitals hold 3.82 electrons, and dxy + dx²−y² − (dxz + dyz)/2 − dz² is −0.12, with z along the axis of Vzz. These counts move charge from anions to cations, so they compare only between sites with like neighbours, and to about 0.03 electron. A positive imbalance makes Vzz more positive, but uneven p orbitals, which aren't counted, often outweigh it.", "At Ti, Se1, Se2, Se3, Se4, S1 and S2, a coarser mesh of k-points may change the gradient by up to a quarter, or by 0.04 × 10²¹ V/m² where it is small.", "The remaining notes are on the crystal's structure and ground state.", "The magnetic order is undecided, since the lowest states are too close to rank with confidence.", "The ground state's bands, in r²SCAN+rVV10, touch or overlap only slightly, and that functional can close a real gap."]}, "run_times": {"this_property": ["r²SCAN+rVV10 single point with electric field gradients, 2 runs (9 atoms, spin-polarised): 75 s (1,444 k-points) and 2.1 min (2,940 k-points) on 16 vCPUs (AMD EPYC).", "r²SCAN+rVV10 single point (9 atoms, 450 k-points, spin-polarised): 54 s on 16 vCPUs (AMD EPYC).", "Together these used 68 vCPU-minutes."]}}